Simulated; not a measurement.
{"formula": "Sr2La3Co4FeO15", "space_group": "R3m", "property": "plasma frequency and Fermi velocity", "method": {"name": "r²SCAN+U (U = 2.3 eV on Co and 2.5 eV on Fe)", "program": "The DFT code and BoltzTraP2 26.3.1", "known_error": "In our tests on 28 metals, its plasma frequencies missed the measured ones by 13% in the median and were mostly too high, most of all in the magnets Fe and FeSn, at 1.7 and 2.6 times the measured."}, "notes": ["BoltzTraP2 interpolated the bands from 264 irreducible k-points. The sums over the Fermi surface are at 300 K, without spin–orbit coupling. The plasma frequency is Drude's, unscreened. All electrons are taken to have one mean free path λ, which isn't calculated. Correlations that make electrons heavier are left out.", "These figures depend on the U, and this method can leave a real Mott insulator metallic.", "These are the figures of the magnetic order that is given, and can change much with that order.", "The remaining notes are on the crystal's structure and ground state.", "r²SCAN+U can choose the wrong magnetic order, or give one to a crystal that really has none."], "caution": "The crystal's structure or ground state is in some doubt; see the notes after the results.", "structure": {"cell": {"a": 5.425, "c": 33.255}, "sites": [["Sr", "3a", 0, 0, 0], ["Sr", "3a", 0, 0, 0.1994], ["La", "3a", 0, 0, 0.3988], ["La", "3a", 0, 0, 0.6013], ["La", "3a", 0, 0, 0.7993], ["Co", "3a", 0, 0, 0.0997], ["Co", "3a", 0, 0, 0.2997], ["Co", "3a", 0, 0, 0.4997], ["Co", "3a", 0, 0, 0.6996], ["Fe", "3a", 0, 0, 0.8996], ["O", "9b", 0.1659, 0.8341, 0.5328], ["O", "9b", 0.1639, 0.8361, 0.7343], ["O", "9b", 0.1659, 0.8341, 0.3327], ["O", "9b", 0.1674, 0.8326, 0.933], ["O", "9b", 0.1705, 0.8295, 0.1321]], "relaxed_in": "r²SCAN+U (U = 2.3 eV on Co and 2.5 eV on Fe)", "starting_structure": "a calculated one from the Materials Project"}, "values": {"plasma_frequency_eV": 2.15, "rms_fermi_velocity_1e5_m_per_s": 4.75, "resistivity_times_mean_free_path_1e-16_ohm_m2": 55.3, "lowest_plasma_frequency_eV": 2.06, "highest_plasma_frequency_eV": 2.19, "resistivity_times_mean_free_path_along_best_axis_1e-16_ohm_m2": 54.3, "resistivity_times_mean_free_path_along_worst_axis_1e-16_ohm_m2": 57.4, "spin_polarisation_of_current_percent": 100}, "ground_state": {"method": "r²SCAN+U", "program": "dft", "energy_above_hull_meV_per_atom": 22, "magnetic_order": "ferromagnetic"}, "notes_on_the_results": {"notes": ["The plasma frequency is 2.19 eV in the ab plane and 2.06 along c, with a root mean square of 2.15.", "The resistivity times λ is 54.3 × 10⁻¹⁶ Ω m² in the ab plane and 57.4 along c, with a harmonic mean of 55.3.", "The mean plasma frequency is 2.15 eV for the majority spin and 0.00 eV for the minority spin, which add in squares. In these sums the two spins have 0.09 and 0.00 states per eV and atom. With one relaxation time, the current's spin polarisation is 100%, in favour of the majority spin.", "The remaining notes are on the crystal's structure and ground state.", "The Co and Fe ions lie on a symmetry axis and, by a rough count from the net moment, may have their d level partly filled, and no run started from a Jahn–Teller distortion that alternates from ion to ion. So r²SCAN+U could have missed a gap that needs such a distortion, or an order of the orbitals or charges.", "The crystal comes out as a metal with its U, which suits insulators: a U favours moments, and an order of charges or orbitals that would open a gap can be missed."]}, "run_times": {"this_property": ["r²SCAN+U single point with band energies, 5 runs (25 atoms, 392 k-points, spin-polarised): from 45 s (bands at 42 k-points) to 3.6 min (bands at 320 k-points) on 16 vCPUs (AMD EPYC), summing to 11 min.", "BoltzTraP2, band interpolation and Boltzmann transport, 3 runs (25 atoms, 6 bands): from 4 s (264 irreducible k-points) to 6 s (42 irreducible k-points) on 4 vCPUs (AMD EPYC), summing to 15 s.", "Together these used 3.0 vCPU-hours."]}}